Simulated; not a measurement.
{"formula": "SrGeF", "space_group": "R-3m", "property": "band gap under pressure", "method": {"name": "r²SCAN, from cells of slightly less and more volume with the shape and atoms relaxed, at 0 K", "program": "dft", "known_error": "In our tests of r²SCAN on nine mostly stiff crystals without moments, the gap's dE/d ln V was on average 1.0 eV from the measured one and its dE/dP 7 meV per GPa, though a soft crystal's error per GPa can be many times that."}, "values": {"gap_slope_with_pressure_meV_per_GPa": 69.7, "gap_slope_with_log_volume_eV": -4.17, "least_direct_gap_slope_with_log_volume_eV": -4.17, "hydrostatic_bulk_modulus_GPa": 59.9}, "structure": {"cell": {"a": 4.085, "c": 25.956}, "sites": [["Sr", "6c", 0, 0, 0.1017], ["Ge", "6c", 0, 0, 0.3528], ["F", "6c", 0, 0, 0.1978]], "relaxed_in": "r²SCAN", "starting_structure": "a calculated one from the Alexandria database"}, "ground_state": {"method": "r²SCAN", "program": "dft", "energy_above_hull_meV_per_atom": 32, "band_gap_eV": 0.73, "magnetic_order": "none"}, "notes_on_the_results": {"notes": ["With 2% less and more volume (steps of 0.02 in ln V), and the shape and atoms relaxed, the pressure changes by +1.25 and −1.15 GPa, which is a bulk modulus of 59.9 GPa. Each 1% of volume changes a by 0.31% and c by 0.39%.", "The r²SCAN gap changes by +85 meV when squeezed and by −81 meV when stretched, so dE/d ln V is −4.17 eV and dE/dP is 69.7 meV per GPa.", "The gap stays direct, so the least direct gap has nearly the same slope.", "The remaining notes are on the crystal's structure and ground state.", "At its size, the gap in r²SCAN is typically 20 to 40% too narrow, by our tests, and can be under half the real one."]}, "run_times": {"this_property": ["r²SCAN relaxation in a fixed cell, 5 runs (6 atoms, 392 k-points): from 14 s to 20 s (both of those: 4 steps) on 4 vCPUs (AMD EPYC), summing to 79 s.", "r²SCAN single point with band energies, 3 runs (6 atoms, 242 k-points, bands at 39 k-points): 7 to 8 s each on 4 vCPUs (AMD EPYC), summing to 22 s.", "Together these used 6.7 vCPU-minutes."]}}